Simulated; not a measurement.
{"formula": "PdPtF6", "space_group": "P2_1/c", "property": "band gap and magnetic moments under pressure", "method": {"name": "r²SCAN, from cells of slightly less and more volume with the shape and atoms relaxed, at 0 K", "program": "dft", "known_error": "In our tests of r²SCAN on nine mostly stiff crystals without moments, the gap's dE/d ln V was on average 1.0 eV from the measured one and its dE/dP 7 meV per GPa, though a soft crystal's error per GPa can be many times that, and those tests say nothing of a magnet's slopes."}, "notes": ["The slopes leave out spin–orbit coupling, which can change them.", "The remaining notes are on the crystal's structure and ground state.", "r²SCAN can choose the wrong magnetic order, or give one to a crystal that really has none."], "caution": "Some of these results are doubtful; see the notes after them.", "structure": {"cell": {"a": 5.101, "b": 5.581, "c": 9.1, "beta": 123.21}, "sites": [["Pd", "2a", 0, 0, 0], ["Pt", "2d", 0.5, 0, 0.5], ["F", "4e", 0.1112, 0.165, 0.4284], ["F", "4e", 0.2836, 0.6931, 0.4306], ["F", "4e", 0.4106, 0.0458, 0.2642]], "relaxed_in": "r²SCAN", "starting_structure": "a calculated one from the Alexandria database"}, "values": {"gap_slope_with_pressure_meV_per_GPa": -1.5, "gap_slope_with_log_volume_eV": 0.06, "least_direct_gap_slope_with_log_volume_eV": -2.44, "log_moment_slope_with_log_volume": 0.0, "hydrostatic_bulk_modulus_GPa": 38.4}, "ground_state": {"method": "r²SCAN", "program": "dft", "energy_above_hull_meV_per_atom": 11, "band_gap_eV": 1.46, "band_gap_with_spin_orbit_eV": 1.39, "magnetic_order": "ferromagnetic"}, "notes_on_the_results": {"notes": ["With 2% less and more volume (steps of 0.02 in ln V), and the shape and atoms relaxed, in the same magnetic order, the pressure changes by +0.81 and −0.72 GPa, which is a bulk modulus of 38.4 GPa. Each 1% of volume changes a by 0.57%, b by 0.14% and c by 0.42%, and the angles too.", "The r²SCAN gap changes by −3 meV when squeezed and by 0 meV when stretched, so dE/d ln V is 0.06 eV and dE/dP is −1.5 meV per GPa. The two sides differ, so that slope is rough.", "The least direct gap changes by +48 meV when squeezed and by −50 meV when stretched, so its dE/d ln V is −2.44 eV and its dE/dP is 63.6 meV per GPa.", "The integral of the spin density's size, which is 0.26 μB per atom, changes by 0.00% when squeezed and by 0.00% when stretched, so d ln m/d ln V is 0.00. The net moment doesn't change.", "A slope of under 1 eV in the volume is within the method's error, so even its sign is unsure.", "The remaining notes are on the crystal's structure and ground state.", "The crystal lies 11 meV per atom above another structure of this formula, a measured one (COD 1538920) in space group R-3.", "Without a U, the gap in r²SCAN of a compound with moments on an open d shell can be several times too narrow."]}, "run_times": {"this_property": ["r²SCAN relaxation in a fixed cell, 7 runs (16 atoms, 180 k-points, spin-polarised): from 16 s (1 step) to 32 s (3 steps) on 16 vCPUs (AMD EPYC), summing to 2.9 min.", "r²SCAN single point with band energies, 3 runs (16 atoms, 180 k-points, bands at 69 k-points, spin-polarised): 16 to 22 s each on 16 vCPUs (AMD EPYC), summing to 58 s.", "Together these used 62 vCPU-minutes."]}}